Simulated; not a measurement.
{"formula": "PrSF", "space_group": "P4/nmm", "property": "phonon spectrum", "method": {"name": "harmonic phonons by finite displacements in r²SCAN", "program": "Our DFT code for the forces and phonopy 4.13 for the interpolation, with our own scripts for the force constants and sums", "known_error": "In our tests of r²SCAN on insulators without moments, the highest optical frequency at Γ, without any longitudinal shift, was typically 1.3% from the measured one (91 crystals) and the entropy at 298 K 1.2% (62), with nine in ten within about 6 and 4%, but one soft polar mode was 30% too low."}, "notes": ["The force constants are from frozen waves at 12 distinct wavevectors, on a superlattice that is at least 13 Å across.", "The LO–TO splitting is from Born charges and ε∞ found by perturbation theory in our DFT code with r²SCAN.", "The optical frequencies at Γ are without the shift of the longitudinal modes.", "The sums over the modes are given whether or not the crystal survives to each temperature, and leave out anharmonicity and thermal expansion.", "The sums also lack the part of the 4f electrons that are held in the core.", "An instability between the calculated wavevectors could be missed, as could a weak one to a uniform strain.", "The Debye temperature is that of a Debye spectrum with the same mean frequency, and can lie far from the usual one, which rests on the sound waves.", "The dispersion's lines are in the reciprocal axes of the conventional cell, and run from Γ up to the wave that doubles the primitive cell. A point with * is interpolated, which is least sure for the lowest branches, and can make a real mode imaginary. At ζ = 0 the longitudinal modes have their shift for that direction.", "Our tests of these vibrations against measurement had no crystal with a partly filled 4f shell in the core.", "The remaining notes are on the crystal's structure and ground state.", "Pr is calculated as trivalent, with its 4f electrons held in the core, so their moment and levels are left out. Its PAW file is pslibrary's, regenerated with an added f projector that was set by agreement with VASP.", "Pr's filled 4f level can really lie above the anions' bands, and narrow the gap greatly.", "The gap in r²SCAN is typically 20 to 30% too narrow, by our tests."], "structure": {"origin_choice": 2, "cell": {"a": 3.988, "c": 6.969}, "sites": [["Pr", "2c", 0.25, 0.25, 0.2285], ["S", "2c", 0.25, 0.25, 0.6495], ["F", "2a", 0.75, 0.25, 0]], "relaxed_in": "r²SCAN", "starting_structure": "a measured one from the Crystallography Open Database"}, "values": {"has_imaginary_modes": false, "highest_frequency_cm-1": 409, "optical_frequencies_at_gamma_cm-1": [94, 94, 168, 199, 204, 204, 213, 213, 237, 237, 263, 266, 296, 296, 348], "highest_longitudinal_frequency_at_gamma_cm-1": 405, "frequencies_at_zone_boundary_cm-1": {"Z": [60, 60, 73, 73, 108, 120, 200, 200, 210, 210, 242, 242, 262, 266, 295, 295, 298, 409], "R": [91, 91, 100, 100, 176, 176, 192, 192, 216, 216, 245, 245, 266, 266, 306, 306, 320, 320], "A": [95, 95, 124, 124, 154, 154, 193, 193, 215, 215, 220, 220, 245, 245, 295, 295, 336, 336], "X": [98, 98, 112, 112, 164, 164, 208, 208, 220, 220, 242, 242, 264, 264, 295, 295, 325, 325], "M": [99, 99, 119, 119, 156, 156, 193, 193, 197, 197, 237, 237, 265, 265, 288, 288, 331, 331]}, "dispersion_cm-1": {"(ζ, 0, 0)": {"ζ = 0": [0, 0, 0, 94, 94, 168, 199, 204, 212, 213, 237, 237, 263, 266, 296, 296, 337, 348], "ζ = 1/8*": [32, 35, 57, 96, 109, 163, 199, 205, 212, 218, 236, 237, 262, 269, 293, 296, 336, 346], "ζ = 1/4": [62, 64, 99, 107, 138, 150, 201, 208, 212, 232, 233, 237, 256, 279, 287, 296, 331, 341], "ζ = 3/8*": [86, 89, 101, 133, 145, 160, 205, 210, 213, 227, 237, 248, 248, 277, 290, 295, 325, 333], "ζ = 1/2": [98, 98, 112, 112, 164, 164, 208, 208, 220, 220, 242, 242, 264, 264, 295, 295, 325, 325]}, "(ζ, ζ, 0)": {"ζ = 0": [0, 0, 0, 94, 94, 168, 199, 204, 212, 213, 237, 237, 263, 266, 296, 296, 337, 348], "ζ = 1/8*": [44, 45, 80, 107, 112, 158, 199, 202, 211, 221, 231, 242, 267, 270, 285, 302, 332, 344], "ζ = 1/4": [77, 82, 128, 130, 135, 144, 196, 204, 207, 220, 222, 247, 260, 279, 282, 315, 318, 329], "ζ = 3/8*": [93, 109, 109, 131, 149, 157, 194, 201, 204, 212, 224, 226, 263, 275, 286, 305, 324, 327], "ζ = 1/2": [99, 99, 119, 119, 156, 156, 193, 193, 197, 197, 237, 237, 265, 265, 288, 288, 331, 331]}, "(0, 0, ζ)": {"ζ = 0": [0, 0, 0, 94, 94, 168, 204, 204, 213, 213, 237, 237, 263, 266, 296, 296, 297, 405], "ζ = 1/8*": [18, 18, 31, 92, 92, 164, 203, 203, 212, 212, 238, 238, 263, 266, 296, 296, 297, 406], "ζ = 1/4*": [35, 35, 60, 88, 88, 153, 202, 202, 211, 211, 240, 240, 262, 266, 296, 296, 297, 407], "ζ = 3/8*": [51, 51, 80, 80, 88, 137, 201, 201, 210, 210, 241, 241, 262, 266, 295, 295, 298, 408], "ζ = 1/2": [60, 60, 73, 73, 108, 120, 200, 200, 210, 210, 242, 242, 262, 266, 295, 295, 298, 409]}}, "density_of_states": {"bin_width_cm-1": 25, "percent_of_modes": [0, 1, 2, 10, 9, 4, 7, 6, 18, 11, 9, 7, 10, 5, 1, 0, 0]}, "mean_frequency_cm-1": 209, "mean_frequency_by_element_cm-1": {"Pr": 127, "S": 239, "F": 262}, "debye_temperature_of_the_mean_frequency_K": 401, "widest_gap_cm-1": 0, "zero_point_energy_meV_per_atom": 38.9, "vibrational_free_energy_meV_per_atom": {"50 K": 39, "100 K": 36, "200 K": 22, "298 K": -3, "600 K": -119, "1000 K": -333}, "vibrational_entropy_J_per_K_mol_atoms": {"50 K": 1.9, "100 K": 7.7, "200 K": 19.5, "298 K": 28.1, "600 K": 44.7, "1000 K": 57.3}, "isochoric_heat_capacity_J_per_K_mol_atoms": {"50 K": 4.6, "100 K": 12.8, "200 K": 20.4, "298 K": 22.7, "600 K": 24.4, "1000 K": 24.7}, "isochoric_specific_heat_at_298_K_J_per_g_K": 0.355, "mean_on_site_force_constant_N_per_m": {"Pr": 156, "S": 113, "F": 80}, "rms_displacement_along_one_axis_at_298_K_Å": {"Pr": 0.071, "S": 0.079, "F": 0.091}, "rms_displacement_along_one_axis_at_0_K_Å": {"Pr": 0.033, "S": 0.049, "F": 0.06}, "rms_displacement_by_axis_at_298_K_Å": {"Pr": {"c": 0.076, "perpendicular to c": 0.068}, "S": {"c": 0.081, "perpendicular to c": 0.077}, "F": {"c": 0.087, "perpendicular to c": 0.093}}}, "ground_state": {"method": "r²SCAN", "program": "our DFT code", "energy_above_hull_meV_per_atom": 0, "magnetic_order_without_4f_moments": "none"}, "repeats": [{"of": "harmonic phonons", "report": ["VASP repeated the harmonic phonons with r²SCAN, on our DFT code's structure, at all its wavevectors. The Born charges and ε∞ are our DFT code's.", "Stability of the harmonic phonons in r²SCAN: no mode is imaginary at the wavevectors that were calculated, and the interpolation finds none between them, though it can miss a weak instability to a uniform strain.", "At Γ the optical modes are at 93 (×2), 167, 197, 201 (×2), 211 (×2), 235 (×2), 261, 263, 294 (×2) and 346 cm⁻¹. That is without the field of a longitudinal wave, with which the highest is 403 cm⁻¹. The whole spectrum's top is 407 cm⁻¹.", "On the zone's boundary, where a wave doubles the cell, the lowest mode at each point is 60 cm⁻¹ at Z, 91 cm⁻¹ at R, 94 cm⁻¹ at A, 97 cm⁻¹ at X and 98 cm⁻¹ at M. The softest has 84% of its kinetic energy on Pr and 10% on F, and moves the atoms mostly perpendicular to c.", "The spectrum has no gap wider than 6 cm⁻¹.", "The mean frequency is 208 cm⁻¹. By element it is 127 for Pr, 237 for S and 260 for F. At 298 K the root-mean-square displacement along one axis, averaged over all directions, is 0.072 Å for Pr, 0.079 Å for S and 0.092 Å for F.", "The zero-point energy is 38.7 meV per atom, and the vibrational free energy, with it, is −3 meV per atom at 298 K, −120 at 600 K and −335 at 1000 K. At 298 K the entropy is 28.3 and the heat capacity at constant volume 22.7 J/(K·mol of atoms), which is 91% of 3R. These leave out anharmonicity and thermal expansion.", "For this check both codes moved the atoms by about 0.025 Å, and not the first run's 0.003, so our test by energy that the electrons kept their state is looser. VASP's energy at rest isn't tested, since the codes' energies can't be compared.", "The f projector that our DFT code uses for Pr was set by agreement with VASP, so the two codes aren't wholly independent here.", "VASP repeated the forces on our DFT code's structure."], "run_times": {"this_calculation": ["Our DFT code, r²SCAN single point, 6 runs (6 atoms, 256 k-points): 16 to 18 s each on 4 vCPUs (AMD EPYC), summing to 1.7 min.", "Our DFT code, r²SCAN single point, 31 runs: from 6 s (12 atoms, 128 k-points) to 27 s (24 atoms, 64 k-points) on 16 vCPUs (AMD EPYC), summing to 7.8 min.", "phonopy, phonon spectrum and thermal properties from given force constants (6 atoms): 2 s on 4 vCPUs (Intel Xeon)."]}}], "notes_on_the_results": {"notes": ["The zone's boundary is listed only where a wave doubles the cell. The softest mode there has 84% of its kinetic energy on Pr and 10% on F, and moves the atoms mostly perpendicular to c.", "The spectrum has no gap wider than 6 cm⁻¹."]}, "run_times": {"this_property": ["Our DFT code, r²SCAN single point, 7 runs (6 atoms, 256 k-points): 8 to 16 s each on 4 vCPUs (AMD EPYC), summing to 1.7 min.", "Our DFT code, r²SCAN single point, 31 runs: from 9 s (12 atoms, 128 k-points) to 25 s (24 atoms, 64 k-points) on 16 vCPUs (AMD EPYC), summing to 8.4 min.", "Our DFT code, r²SCAN DFPT permittivity and Born charges with their ground state (6 atoms, 128 k-points, 128-point k-mesh for the field's response in a reduced basis, 480-point k-mesh for the sum of the electric susceptibility): 84 s on 4 vCPUs (AMD EPYC).", "phonopy, phonon spectrum and thermal properties from given force constants (6 atoms): 2 s on 4 vCPUs (Intel Xeon).", "phonopy, phonon density of states from given force constants (6 atoms): 1 s on 4 vCPUs (Intel Xeon).", "phonopy, phonon dispersion from given force constants (6 atoms): 1 s on 4 vCPUs (Intel Xeon).", "Together these used 2.5 vCPU-hours."]}}